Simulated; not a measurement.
{"formula": "Fr4Pa3Si4O17", "space_group": "C2/m", "property": "relaxed structure and formation energy", "method": {"name": "r²SCAN", "program": "dft", "known_error": "On compounds of Pa to Cm in our tests, with or without rVV10, it missed over 50 measured formation enthalpies by 0.07 to 0.08 eV per atom and 147 volumes by 2.2% on average."}, "notes": ["A learned potential took the relaxation's first steps, and DFT finished it. No distortion of lower symmetry was looked for, except any that an order of spins or orbitals brings, so the crystal may be unstable against one.", "The values with spin–orbit coupling rest on a further run, with no atom moved and the spins started along c. All the others leave it out. With Pa to Cm we haven't tested the coupling's effect on the formation energy against measurement, and it can differ much between functionals and between programs.", "The hull is built from a list of measured and predicted phases of these elements, in the same method. Most of those were relaxed by a learned potential and then loosely by DFT, which in a few left the potential's cell as it was.", "The states at the Fermi level are averaged over about 0.1 eV.", "A label such as Fr1 counts that element's sites, in the structure's order.", "Our list of phases has no other structure of this formula, so none was compared.", "Nearly all the compounds of Fr from which the hull is built are copies of like elements' compounds, so a missing competing phase is likelier than usual.", "Few compounds of Pa have been made, so a missing competing phase is likelier than usual.", "A partly filled 5f shell has several states in r²SCAN, and a calculation can end in one that is up to 0.1 eV per atom above the lowest, with another gap and another ranking of the magnetic orders.", "The moments on protactinium are the spins alone, without the orbital moment, which opposes the spin and is usually as large or larger. The real moments on protactinium, and their order, may be quite different, or they may vanish.", "Francium and protactinium have no stable isotopes, so this crystal is radioactive.", "r²SCAN can give a metal moments that are too large, or that the real one lacks, and can choose the wrong order."], "caution": "Some of these results are doubtful; see the notes after them.", "structure": {"cell": {"a": 11.748, "b": 7.619, "c": 12.058, "beta": 107.29}, "sites": [["Fr", "4i", 0.3198, 0, 0.482], ["Fr", "4i", 0.3513, 0, 0.0797], ["Pa", "2a", 0, 0, 0], ["Pa", "4i", 0.051, 0, 0.6872], ["Si", "8j", 0.1594, 0.2949, 0.2326], ["O", "2c", 0, 0, 0.5], ["O", "4i", 0.0931, 0, 0.877], ["O", "4i", 0.386, 0, 0.7857], ["O", "8j", 0.0899, 0.2021, 0.3155], ["O", "8j", 0.1222, 0.204, 0.1049], ["O", "8j", 0.1972, 0.2031, 0.7055]], "relaxed_in": "r²SCAN", "before_relaxation": {"source": "a guess, made by putting other elements into another crystal's structure, with its cell estimated from like compounds, by learned potentials and a fit to DFT's volumes", "space_group": "C2/m", "cell": {"a": 11.803, "b": 7.659, "c": 12.097, "beta": 107.53}, "sites": [["Fr", "4i", 0.3141, 0, 0.4846], ["Fr", "4i", 0.3491, 0, 0.0739], ["Pa", "2a", 0, 0, 0], ["Pa", "4i", 0.0516, 0, 0.6873], ["Si", "8j", 0.1593, 0.2946, 0.2332], ["O", "2c", 0, 0, 0.5], ["O", "4i", 0.0959, 0, 0.8753], ["O", "4i", 0.3877, 0, 0.7869], ["O", "8j", 0.09, 0.2008, 0.3165], ["O", "8j", 0.1236, 0.2026, 0.1048], ["O", "8j", 0.1968, 0.2026, 0.7026]]}}, "values": {"formation_energy_eV_per_atom": -3.16, "energy_above_hull_meV_per_atom": 0, "band_gap_eV": 0.0, "states_at_fermi_level_per_eV_per_atom": 0.38, "unenhanced_sommerfeld_coefficient_mJ_per_K2_per_mol_of_atoms": 0.9, "density_g_per_cm3": 6.35, "volume_Å3_per_atom": 18.4, "magnetic_order": "ferromagnetic", "kind_of_order_is_decided_in_this_method": false, "net_moment_μB_per_formula_unit": 1.0, "formation_energy_with_spin_orbit_eV_per_atom": -3.171, "band_gap_with_spin_orbit_eV": 0.0, "states_at_fermi_level_with_spin_orbit_per_eV_per_atom": 0.38, "dimensions_of_bonding": 3, "is_polar": false, "nearest_neighbours_Å": {"Si–O": 1.63, "Pa–O": 2.09, "Fr–O": 3.03}, "neighbours": {"Fr1": "10 O at 3.16 to 3.83 Å and 4 Si (2 at 3.72 and 2 at 3.78 Å) [2 more O at 4.33 Å]", "Fr2": "9 O at 3.03 to 3.69 Å [4 more O at 3.84 to 3.87 Å]", "Pa1": "6 O (2 at 2.09 and 4 at 2.24 Å) [PaO₆ octahedron]", "Pa2": "6 O at 2.16 to 2.27 Å [PaO₆ octahedron, angles 86 to 94°]", "Si": "4 O (3 at 1.63 and 1 at 1.64 Å) [SiO₄ tetrahedron]", "O1": "2 Pa at 2.16 Å (180° apart) and 2 Fr at 3.83 Å", "O2": "2 Pa at 2.09 and 2.19 Å (138° apart) and 1 Fr at 3.28 Å", "O3": "2 Si at 1.64 Å (144° apart) and 2 Fr at 3.03 and 3.51 Å", "O4 and O5": "1 Si at 1.63 Å, 1 Pa at 2.24 to 2.25 Å and 2 Fr at 3.20 to 3.27 Å", "O6": "1 Si at 1.63 Å, 1 Pa at 2.27 Å and 3 Fr (1 at 3.16, 1 at 3.61 and 1 at 3.75 Å)"}, "shortest_distances_of_other_pairs_Å": {"Si–Si": 3.12, "Pa–Si": 3.6, "Fr–Pa": 3.95, "Pa–Pa": 3.99}, "lowest_mixture_of_other_formulas": [{"formula": "Fr2Si2O5", "space_group": "P2_1/c", "share_of_atoms": 0.643, "formation_energy_eV_per_atom": -2.692, "structure_is_by_analogy": true}, {"formula": "Pa2O5", "space_group": "R-3m", "share_of_atoms": 0.25, "formation_energy_eV_per_atom": -3.848, "structure_is_from": "our own calculations"}, {"formula": "PaO2", "space_group": "Fm-3m", "share_of_atoms": 0.107, "formation_energy_eV_per_atom": -3.833, "structure_is_from": "the Materials Project"}], "energy_above_that_mixture_meV_per_atom": -57}, "notes_on_the_results": {"notes": ["Through its 6 O, each Pa shares corners with 2 Pa (Pa–O–Pa 138 to 180°) and 4 Si. Through its 4 O, Si shares corners with 3 Pa and 1 Si (Si–O–Si 144°). That count leaves out Fr.", "The formation energy is relative to bcc Fr (a calculated form, as the solid has never been made), tetragonal Pa, diamond Si and O₂ molecules.", "The relaxed crystal is itself among the listed phases, one built by analogy with a form of Cs₄U₃Si₄O₁₇.", "The magnetic order is undecided, since the lowest states are too close to rank with confidence.", "Any gap is under 0.05 eV. Its Fermi level lies less than 0.1 eV above a gap of about 3.4 eV, with 1 electron between them for every 28 atoms, and about 0.3 eV below a gap of about 0.3 eV, with 3 holes between them for every 28 atoms. A functional without exact exchange, or a high symmetry, can spread out a carrier that the real crystal traps. r²SCAN puts the filled 5f levels of protactinium too high and the empty ones too low, which can close a gap, and then makes its magnetic order unreliable. Such salts are usually insulators, so the real crystal may well have a gap."]}, "run_times": {"relaxation_and_ground_state": ["The learned potential PET-MAD, first guess at the structure, which DFT may not use (28 atoms): 21 s on 4 vCPUs (AMD EPYC).", "r²SCAN single point, 17 runs (spin-polarised): from 49 s (56 atoms, 16 k-points, light settings) to 73 min (56 atoms, 120 k-points) on 16 vCPUs (Intel Xeon), summing to 1.7 h.", "r²SCAN single point (28 atoms, 32 k-points, light settings): 84 s on 4 vCPUs (Intel Xeon).", "r²SCAN relaxation (28 atoms, 96 k-points, spin-polarised, 12 steps): 16 min on 16 vCPUs (Intel Xeon).", "r²SCAN single point with band energies, 2 runs (28 atoms, 240 k-points, spin-polarised): 4.1 min (bands at 10 k-points) and 7.6 min (bands at 162 k-points) on 16 vCPUs (Intel Xeon).", "r²SCAN single point with density of states (28 atoms, 32 k-points, 256-point k-mesh for the density of states, spin-polarised): 2.3 min on 16 vCPUs (Intel Xeon).", "r²SCAN+SOC single point with density of states (28 atoms, 32 k-points, 256-point k-mesh for the density of states): 22 min on 16 vCPUs (Intel Xeon).", "Together these used 42 vCPU-hours."]}}